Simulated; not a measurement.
{"formula": "K4Co(PO4)2", "space_group": "C2/m", "property": "magnetic ground state among collinear orders", "method": {"name": "r²SCAN+U (U = 2.3 eV on Co)", "program": "dft", "known_error": "On oxides and halides with a U in our tests, it told rightly whether a magnet has a net moment or is an antiferromagnet in 158 of 184, missed measured ordered moments by 0.3 μB on average, and gave an order to 10 of 11 that really have none. Its competing phases and elements may have used any of our builds. Put on one zero, their energies agreed within 0.13 meV per atom in nine of ten, but about one magnetic run in fifty ended in another state."}, "notes": ["The moments are spins alone, and a site's is that within a sphere whose radius is about 0.4 of its atom's shortest bond.", "A label such as O3 counts that element's sites, in the structure's order.", "In our tests on oxides, the gap in r²SCAN with a U missed measured ones by 0.5 eV on average, and was about as often too wide as too narrow."], "caution": "Some of these results are doubtful; see the notes after them.", "values": {"magnetic_order": "ferromagnetic", "kind_of_order_is_decided_in_this_method": false, "net_moment_μB_per_formula_unit": 3.0, "magnetisation_T": 0.16, "site_moments_μB": {"Co": 2.64, "O3": 0.03}, "list_of_orders": [{"order": "spins opposed in all of the Co–Co pairs at 5.04 Å, all at 5.66 Å and half at 8.05 Å", "energy_meV_per_magnetic_atom": -0.3}, {"order": "spins opposed in all of the Co–Co pairs at 5.04 Å, none at 5.66 Å and none at 8.05 Å", "energy_meV_per_magnetic_atom": -0.3}, {"order": "spins opposed in all of the Co–Co pairs at 5.04 Å, none at 5.66 Å and all at 8.05 Å", "energy_meV_per_magnetic_atom": -0.3}, {"order": "spins opposed in none of the Co–Co pairs at 5.04 Å, all at 5.66 Å and half at 8.05 Å", "energy_meV_per_magnetic_atom": 0.0}, {"order": "parallel spins", "energy_meV_per_magnetic_atom": 0}]}, "structure": {"cell": {"a": 15.077, "b": 5.66, "c": 5.037, "beta": 94.88}, "sites": [["K", "4i", 0.2679, 0, 0.2088], ["K", "4i", 0.4227, 0, 0.7285], ["Co", "2a", 0, 0, 0], ["P", "4i", 0.121, 0, 0.6421], ["O", "4i", 0.0986, 0, 0.3378], ["O", "4i", 0.2227, 0, 0.7], ["O", "8j", 0.0801, 0.2194, 0.7759]], "relaxed_in": "r²SCAN+U (U = 2.3 eV on Co)", "starting_structure": "a calculated one from the Open Quantum Materials Database"}, "ground_state": {"method": "r²SCAN+U", "program": "dft", "energy_above_hull_meV_per_atom": 5}, "notes_on_the_results": {"notes": ["By their coarse meshes of k-points, the list's energies can be several meV off.", "The lowest orders that were compared lie within 1 meV per magnetic atom of each other, so in this method the crystal would order only below about 10 K, if at all, unless other pairs of spins couple more strongly.", "The crystal's relaxation began in space group P-1 with 15 atoms in the primitive cell, and ended within 0.03 Å of the higher symmetry of space group C2/m.", "The magnetic order is undecided, since the lowest states are too close to rank with confidence. One of them has opposed spins and no net moment, and the values are for another.", "No state is clearly lower than this one, of those found from 11 collinear starts. The list's distances and energies, per Co, are from rougher runs with fewer k-points, on the structure relaxed from parallel spins. With the two compared states relaxed and with the full k-points, the best other state lies 0.3 meV per Co lower. That is so slight that parallel spins are shown by convention. The list leaves out further states, from 0.0 up.", "The electrons with a U may settle in several states, and this is the lowest that a search found in this cell."]}}